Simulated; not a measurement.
{"formula": "Ti2O2(PO4)", "space_group": "C2/m", "property": "relaxed structure and formation energy", "method": {"name": "r²SCAN+U (U = 1.4 eV on Ti)", "program": "dft", "known_error": "On oxides and halides with a U in our tests, it missed measured formation enthalpies by 0.03 eV per atom and volumes by 1% on average. Its competing phases and elements may have used any of our builds. Put on one zero, their energies agreed within 0.13 meV per atom in nine of ten, but about one magnetic run in fifty ended in another state."}, "notes": ["The hull is built from a list of measured and predicted phases of these elements, in the same method. Most of those were relaxed by a learned potential and then loosely by DFT, which in a few left the potential's cell as it was.", "The energies of the metals with a U, and of O₂, F₂ and Cl₂, each have a shift that is fitted to measured formation enthalpies.", "A label such as Ti1 counts that element's sites, in the structure's order.", "The formation energy is relative to Ti's fitted energy, black P (measured enthalpies usually start from red P or else from white P, which lies higher) and O₂'s fitted energy.", "Our list of phases has no other structure of this formula, so none was compared.", "In our tests on six oxides and oxyhalides of Ti or V with one d electron, the gap in r²SCAN with a U was 0.1 to 0.7 eV too narrow in three, but about 0.8 too wide in the three whose measured gaps are only 0.1 to 0.2 eV.", "r²SCAN+U can choose the wrong magnetic order, or give one to a crystal that really has none.", "A U can give moments to a compound with one d electron that really has none, as it does the metal SrVO₃, and VO₂, whose ions really pair.", "With a U, an order of the d orbitals can distort a crystal far more than it really does."], "caution": "Some of these results are doubtful; see the notes after them.", "values": {"formation_energy_eV_per_atom": -2.854, "energy_above_hull_meV_per_atom": 168, "band_gap_eV": 1.05, "gap_is_direct": false, "least_direct_gap_eV": 1.29, "density_g_per_cm3": 2.14, "volume_Å3_per_atom": 19.23, "magnetic_order": "antiferromagnetic", "kind_of_order_is_decided_in_this_method": false, "net_moment_μB_per_formula_unit": 0.0, "dimensions_of_bonding": 3, "is_polar": false, "nearest_neighbours_Å": {"P–O": 1.53, "Ti–O": 1.75}, "neighbours": {"Ti1": "4 O (1 at 1.87, 1 at 1.89 and 2 at 1.94 Å) [TiO₄ tetrahedron, angles 101 to 117°]", "Ti2": "4 O (1 at 1.75, 1 at 1.77 and 2 at 1.89 Å) [TiO₄ tetrahedron]", "P": "4 O (2 at 1.53 and 2 at 1.54 Å)", "O1 and O2": "2 Ti at 1.75 to 1.89 Å (170 to 175° apart)", "O3 and O4": "1 P at 1.53 to 1.54 Å and 1 Ti at 1.89 to 1.94 Å (P–O–Ti 144 to 152°)"}, "shortest_distances_of_other_pairs_Å": {"Ti–Ti": 3.62}, "lowest_mixture_of_other_formulas": [{"formula": "TiPO4", "space_group": "Cmcm", "share_of_atoms": 0.667, "formation_energy_eV_per_atom": -2.883, "structure_is_from": "the Materials Project"}, {"formula": "TiO2", "space_group": "I4_1/amd", "share_of_atoms": 0.333, "formation_energy_eV_per_atom": -3.301, "structure_is_from": "the Materials Project"}], "energy_above_that_mixture_meV_per_atom": 168}, "structure": {"cell": {"a": 13.287, "b": 9.515, "c": 5.878, "beta": 111.33}, "sites": [["Ti", "4i", 0.1531, 0, 0.3485], ["Ti", "4i", 0.3249, 0, 0.9905], ["P", "4g", 0, 0.2478, 0], ["O", "4i", 0.2356, 0, 0.6822], ["O", "4i", 0.2525, 0, 0.1867], ["O", "8j", 0.0558, 0.1576, 0.2256], ["O", "8j", 0.0832, 0.3419, 0.9472]], "relaxed_in": "r²SCAN+U (U = 1.4 eV on Ti)", "before_relaxation": {"source": "a calculated one from the Alexandria database", "space_group": "Ibam", "cell": {"a": 5.928, "b": 12.279, "c": 9.689}, "sites": [["Ti", "8j", 0.1727, 0.165, 0], ["P", "4a", 0, 0, 0.25], ["O", "8j", 0.0643, 0.7417, 0], ["O", "16k", 0.1535, 0.072, 0.1587]]}}, "notes_on_the_results": {"notes": ["DFT reaches this structure both by itself and after a learned potential has taken the relaxation's first steps. No distortion of lower symmetry was looked for, except any that an order of spins or orbitals brings, so the crystal may be unstable against one.", "The lowest orders that were compared lie within 1 meV per magnetic atom of each other, so in this method the crystal would order only below about 10 K, if at all, unless other pairs of spins couple more strongly.", "The crystal's relaxation began in space group Ibam with 18 atoms in the primitive cell, and didn't keep that symmetry.", "Through its 4 O, each Ti shares corners with 2 Ti (Ti–O–Ti 170 to 175°) and 2 P. Through its 4 O, P shares corners with 4 Ti.", "The TiO₂ in the mixture lies 8 meV per atom below its usual form, which is in space group P4_2/mnm (COD 9001681).", "The magnetic order is undecided, since the lowest states are too close to rank with confidence.", "The gap depends on the order: in r²SCAN+U and on the same k-points, another state, with a net moment of 1.0 μB per formula unit, has a gap that is 0.14 eV narrower.", "Occupations of the d shells' natural orbitals, out of 1 for each spin, with U = 1.4 eV on Ti: Ti2, majority 0.31, 0.26, 0.24, 0.22, 0.16 and minority 0.26, 0.23, 0.21, 0.17, 0.16; Ti1, majority 0.91, 0.20, 0.17, 0.16, 0.13 and minority 0.18, 0.16, 0.15, 0.11, 0.08.", "The electrons with a U may settle in several states, and this is the lowest that a search found in this cell. The orbitals with a U have less symmetry than the starting structure, and the atoms were free to follow.", "The band gap is indirect, from the zone-boundary point k = (0, 0, 0.5) to the zone-boundary point k = (1, 0, 0). The least direct gap lies at the zone-boundary point k = (0, 0, 0.5). Here k is in the reciprocal axes of the conventional cell."]}, "run_times": {"relaxation_and_ground_state": ["The learned potential PET-MAD, first guess at the structure, which DFT may not use (18 atoms): 14 s on 4 vCPUs (AMD EPYC).", "r²SCAN+U single point, 2 runs (18 atoms, 32 k-points, spin-polarised): 48 to 51 s each on 4 vCPUs (AMD EPYC).", "r²SCAN+U search for the lowest filling of the orbitals, 5 runs (18 atoms, spin-polarised, light settings): from 24 s (9 k-points) to 5.4 min (16 k-points) on 4 vCPUs (AMD EPYC), summing to 14 min.", "r²SCAN+U single point, 9 runs (18 atoms): from 14 s (60 k-points, light settings) to 26 s (32 k-points, spin-polarised) on 4 vCPUs (AMD EPYC), summing to 2.9 min.", "r²SCAN+U single point, 22 runs (spin-polarised): from 9 s (18 atoms, 60 k-points, light settings) to 75 s (36 atoms, 72 k-points) on 16 vCPUs (AMD EPYC), summing to 8.4 min.", "r²SCAN+U relaxation, 8 runs (18 atoms): from 9 s (32 k-points, spin-polarised, 2 steps) to 50 s (72 k-points, spin-polarised, 19 steps) on 16 vCPUs (AMD EPYC), summing to 3.9 min.", "r²SCAN+U single point with band energies, 4 runs (18 atoms, 120 k-points, spin-polarised): from 22 s (bands at 8 k-points) to 51 s (bands at 77 k-points) on 16 vCPUs (AMD EPYC), summing to 2.2 min.", "Together these used 5.1 vCPU-hours."]}}